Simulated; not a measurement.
{"material": "amorphous W₆₉Y₃₁", "family": "amorphous metals", "design": {"base": "W", "second": "Y", "second_percent": 31, "third": null, "third_percent": 0, "fourth": null, "fourth_percent": 0}, "nominal_atomic_percent": {"W": 69.0, "Y": 31.0}, "method": "One cell of this glass, which learned potentials quenched from the melt and DFT then relaxed. One cell's values scatter about the glass's. So fast a quench leaves more disorder than a real glass has, and the composition may really crystallise or unmix. VASP then calculated the cells in r²SCAN at one k-point, without spin. A cell counts as relaxed if no force is over 0.15 eV/Å. For the moduli, our DFT code relaxed the atoms of this cell further, to a tolerance of 0.01 eV/Å, in r²SCAN at one k-point, at VASP's volume and with spin treated as in VASP. No atom moved by more than 0.04 Å. Our DFT code then relaxed the atoms again under each of six strains, at ±1%. A cell gives no moduli if an atom then moves by over 0.15 Å. One k-point is coarse for a metal, so a finer mesh could move the moduli either way. The moduli are Voigt's averages, an upper bound. Neighbours are counted within the mean of their solid-angle shells, and their means are over the atoms. The mean bond length is over all those pairs. The check against measurements used each kind of bond's median instead, and not this mean. The formation energy is from the elements' crystals and molecules, whose runs had their own cutoff and k-meshes, with no correction.", "check_against_measurements": {"summary": "Against measurements on amorphous metals, this method's mean error, and its root-mean-square error in a change, were: density 3% high and 9% (31 cases); Young's modulus 9% low and 17% (58 cases, and 2 with no value). Over amorphous materials of all sorts, they were 1% high and 2% for 50 bond lengths, and 1% high and 13% for 53 coordination numbers. No formation energy or thermal conductivity was compared. Magnetisations were compared almost only for alloys rich in Fe, Co and Ni. The spins start parallel, so a dilute alloy can keep a moment here and really be no ferromagnet, as Co₄₅Y₅₅ did, with 0.12 T. Moduli for which DFT relaxed the atoms under strain, as here, weren't compared with measurements. In those that were, a learned potential proposed how the atoms shift, which relaxes them less fully, and so gives stiffer values. So this record's method is probably further below measured moduli, on average, than that comparison shows.", "properties": {"density": {"bar": "missed, with an error in a change of 9%, against a bar of 5.5% and 80% for predicting no change", "least_change_taken_as_resolved": "10%"}, "Young's modulus": {"bar": "unchecked", "least_change_taken_as_resolved": "22%"}}}, "atoms_in_the_cell": {"W": 71, "Y": 32}, "density_g_per_cm3": 12.339, "youngs_modulus_gpa": 87.669, "mean_coordination": 12.447, "mean_bond_length_angstrom": 3.114, "formation_energy_ev_per_atom": 0.453, "bulk_modulus_gpa": 112.34, "shear_modulus_gpa": 31.997, "failures": [], "structure_from_the_learned_potential": {"cubic_cell_side_angstrom": 12.894, "positions_angstrom": {"W": [[3.939, 3.612, 2.479], [7.812, 0.782, 1.051], [3.505, 4.948, 10.056], [4.985, 5.405, 4.65], [10.672, 9.592, 4.212], [11.609, 6.851, 0.902], [3.44, 0.929, 0.424], [1.046, 5.785, 12.682], [5.82, 3.752, 10.77], [12.282, 1.801, 2.622], [9.407, 0.876, 3.329], [7.949, 3.043, 12.298], [2.61, 7.204, 4.753], [4.842, 7.521, 6.632], [11.593, 2.504, 7.375], [9.562, 0.906, 11.565], [1.513, 2.71, 0.655], [7.024, 8.009, 1.751], [1.427, 8.015, 1.038], [2.234, 1.731, 3.128], [10.561, 12.702, 0.94], [5.373, 7.786, 3.895], [12.019, 1.548, 9.949], [10.5, 3.429, 11.571], [6.306, 9.873, 6.087], [11.397, 11.761, 11.338], [11.611, 4.259, 9.252], [4.006, 7.379, 9.206], [8.731, 11.416, 11.647], [5.574, 3.137, 0.39], [3.409, 12.186, 2.991], [9.63, 7.879, 2.505], [0.527, 2.521, 5.173], [5.646, 5.64, 1.989], [3.196, 5.544, 7.184], [3.589, 9.689, 5.325], [11.422, 12.023, 3.368], [11.158, 1.019, 5.352], [11.792, 11.26, 6.038], [9.229, 11.741, 5.306], [2.023, 8.214, 7.125], [11.963, 4.208, 0.851], [0.91, 0.044, 4.669], [7.484, 7.399, 6.148], [12.26, 10.077, 8.469], [12.324, 8.507, 6.326], [3.391, 4.61, 12.853], [0.551, 3.669, 11.193], [4.547, 8.235, 0.866], [11.322, 5.886, 11.403], [9.411, 9.734, 6.958], [8.84, 5.229, 10.558], [5.14, 1.088, 2.255], [3.49, 2.542, 11.134], [0.62, 11.875, 9.846], [0.27, 0.213, 7.354], [2.308, 9.472, 9.548], [1.426, 0.879, 11.459], [2.931, 7.611, 11.666], [3.093, 9.328, 2.535], [9.882, 2.52, 1.218], [5.29, 10.303, 3.37], [2.386, 4.545, 4.743], [0.997, 4.415, 2.582], [3.076, 6.34, 2.202], [7.944, 9.103, 4.279], [1.524, 10.805, 7.157], [12.081, 1.563, 12.693], [4.383, 9.905, 7.908], [9.869, 10.065, 9.731], [10.098, 7.417, 5.53]], "Y": [[9.41, 4.821, 7.003], [2.498, 10.662, 12.386], [6.234, 5.247, 8.081], [11.595, 9.796, 1.215], [6.641, 12.597, 4.356], [8.869, 5.446, 0.769], [7.249, 8.369, 8.82], [0.008, 5.444, 6.478], [3.424, 12.477, 9.541], [8.573, 10.875, 2.068], [4.396, 2.566, 5.266], [9.064, 8.327, 12.087], [0.975, 6.433, 9.437], [5.148, 2.278, 8.387], [12.704, 8.838, 11.289], [12.622, 7.056, 3.542], [6.269, 0.679, 11.307], [8.273, 1.831, 6.11], [7.983, 5.842, 3.953], [3.717, 12.497, 6.073], [7.196, 3.055, 3.02], [7.141, 11.782, 8.294], [5.389, 9.669, 10.93], [8.715, 2.589, 9.255], [5.608, 11.305, 0.695], [5.939, 6.371, 11.839], [0.807, 12.354, 1.359], [10.818, 3.999, 3.898], [0.895, 10.09, 4.087], [1.698, 2.834, 8.296], [10.482, 7.312, 8.705], [10.234, 12.596, 8.414]]}}, "structure_relaxed_by_dft": {"cubic_cell_side_angstrom": 12.886, "positions_angstrom": {"W": [[3.991, 3.627, 2.475], [7.773, 0.805, 1.043], [3.508, 4.925, 10.1], [4.945, 5.426, 4.625], [10.579, 9.567, 4.221], [11.66, 6.865, 0.828], [3.429, 0.93, 0.452], [1.104, 5.761, 12.652], [5.771, 3.72, 10.746], [12.286, 1.821, 2.627], [9.36, 0.922, 3.313], [7.933, 3.014, 12.306], [2.613, 7.188, 4.733], [4.83, 7.542, 6.637], [11.622, 2.555, 7.323], [9.615, 0.898, 11.559], [1.51, 2.721, 0.612], [7.017, 7.988, 1.775], [1.419, 8.012, 0.979], [2.214, 1.799, 3.071], [10.513, 12.73, 1.014], [5.367, 7.821, 3.947], [12.041, 1.55, 9.91], [10.475, 3.423, 11.578], [6.22, 9.875, 6.09], [11.576, 11.829, 11.243], [11.576, 4.212, 9.274], [4.011, 7.353, 9.23], [9.075, 11.363, 11.936], [5.543, 2.914, 0.355], [3.343, 12.184, 3.032], [9.632, 7.897, 2.472], [0.567, 2.546, 5.161], [5.64, 5.685, 2.003], [3.17, 5.604, 7.174], [3.486, 9.658, 5.325], [11.399, 12.04, 3.414], [11.205, 1.037, 5.328], [11.802, 11.275, 6.054], [9.247, 11.771, 5.279], [2.013, 8.134, 7.13], [11.996, 4.204, 0.838], [0.933, 0.025, 4.615], [7.484, 7.449, 6.195], [12.059, 10.159, 8.466], [12.303, 8.5, 6.392], [3.386, 4.516, 12.847], [0.513, 3.662, 11.149], [4.557, 8.265, 0.894], [11.343, 5.867, 11.404], [9.452, 9.798, 7.042], [8.757, 5.192, 10.618], [5.11, 1.077, 2.292], [3.497, 2.49, 11.085], [0.711, 11.825, 9.72], [0.294, 0.251, 7.299], [2.291, 9.435, 9.515], [1.402, 0.92, 11.406], [2.948, 7.591, 11.685], [3.058, 9.29, 2.549], [9.896, 2.544, 1.23], [5.195, 10.32, 3.412], [2.438, 4.506, 4.69], [0.972, 4.382, 2.63], [3.087, 6.342, 2.168], [7.915, 9.14, 4.319], [1.451, 10.753, 7.101], [12.068, 1.552, 12.691], [4.312, 9.866, 7.904], [9.663, 10.193, 9.65], [10.054, 7.475, 5.635]], "Y": [[9.447, 4.863, 7.03], [2.48, 10.658, 12.335], [6.234, 5.206, 8.084], [11.513, 9.834, 1.127], [6.629, 12.569, 4.39], [8.919, 5.44, 0.832], [7.232, 8.368, 8.838], [0.051, 5.418, 6.465], [3.515, 12.46, 9.582], [8.473, 10.877, 2.1], [4.404, 2.515, 5.271], [9.077, 8.263, 12.034], [0.988, 6.382, 9.425], [5.368, 2.073, 8.351], [12.677, 8.823, 11.22], [12.511, 7.022, 3.539], [6.419, 0.537, 11.218], [8.322, 1.901, 6.058], [8.002, 5.891, 3.993], [3.736, 12.464, 6.141], [7.189, 3.123, 3.001], [7.092, 11.818, 8.148], [5.387, 9.608, 10.928], [8.69, 2.573, 9.249], [5.498, 11.324, 0.734], [5.991, 6.337, 11.851], [0.81, 12.336, 1.356], [10.775, 4.016, 3.906], [0.785, 10.015, 4.028], [1.828, 2.842, 8.222], [10.435, 7.342, 8.783], [10.218, 12.693, 8.321]]}}, "run_times": ["melt and quench on the learned potential PET-MAD-S 1.6, 6 runs (97 to 103 atoms): 4,316 to 4,996 s each on 4 vCPUs (Intel Xeon).", "tight r²SCAN relaxation in our DFT code, 6 runs (97 to 103 atoms): 38 to 384 s each on 16 vCPUs (AMD EPYC, Intel Xeon).", "r²SCAN relaxations in our DFT code at a strain of each sign, 19 runs (97 to 103 atoms): 60 to 151 s each on 16 vCPUs (AMD EPYC)."]}